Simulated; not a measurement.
{"formula": "Y2GaSb", "space_group": "Cmcm", "property": "Bader charges", "method": {"name": "r²SCAN+rVV10, with Bader's analysis of the density", "program": "our DFT code", "known_error": "In our tests on over 100 crystals, our DFT code's and VASP's mean charges of an element differed by 0.01 e in the median, and by about 0.3 e at most, in perchlorates, where our DFT code's match a calculation with all the electrons."}, "notes": ["Sites are numbered by element in the order of the structure's list, and are given only where an element's atoms differ by 0.05 e or more.", "A Bader charge is not an oxidation state: in a salt it's usually smaller, and in an alloy it also counts how the atoms share the space.", "Our own script averages the atoms' charges, and gives any maximum of the density on a bond between two like atoms of a non-metal or metalloid to those atoms.", "Electrons between the atoms, as in an electride, count as an atom's unless the density has a maximum there.", "The values leave out spin–orbit coupling."], "values": {"mean_charges_e": {"Y": 1.65, "Ga": -1.5, "Sb": -1.8}, "charges_of_unlike_sites_e": {"Y1": 1.61, "Y2": 1.69}, "mean_basin_volumes_Å3": {"Y": 17.4, "Ga": 31.1, "Sb": 41.5}}, "structure": {"cell": {"a": 4.385, "b": 23.253, "c": 4.215}, "sites": [["Y", "4c", 0, 0.0599, 0.25], ["Y", "4c", 0, 0.3216, 0.25], ["Ga", "4c", 0, 0.4644, 0.25], ["Sb", "4c", 0, 0.1885, 0.25]], "relaxed_in": "r²SCAN+rVV10", "starting_structure": "a calculated one from the Alexandria database"}, "ground_state": {"method": "r²SCAN+rVV10", "program": "our DFT code", "energy_above_hull_meV_per_atom": 45, "magnetic_order": "none"}, "run_times": {"this_property": ["Our DFT code, r²SCAN+rVV10 single point with Bader charges (8 atoms, 480 k-points): 12 s on 16 vCPUs (AMD EPYC)."]}}